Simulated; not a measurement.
{"formula": "MgV2O6", "space_group": "Pbcn", "property": "point defect", "of": {"defect": "Mo on V's site"}, "method": {"name": "HSE06 supercell at one k-point, with the atoms held where r²SCAN left them after a search in PBEsol, and corrected for its size", "program": "VASP 6.6.1, with our DFT code for the band gap and the permittivities, and pydefect 0.10.1 for the correction", "known_error": "Twenty donors' levels were 0.13 eV from measured ones on average, but the eight deeper than 0.1 eV were 0.3 off and the worst 1.2."}, "notes": ["Charges from +1 to −1 were calculated, in a supercell of 144 atoms whose images lie 11.1 Å apart. There, at one mean-value k-point, away from Γ, VASP relaxed eight defect structures with PBEsol, and then, with r²SCAN, the best at each charge that the defect held. A relaxation stops, often at its first step in the second functional, once it is predicted to gain under 4 meV more in the first or 8 meV in the second, and that gain is counted. One that runs out of steps may have up to 50 meV left. The size correction (after Kumagai and Oba) uses a static permittivity of 17 to 29 by axis.", "Only the nearest neighbours are listed, so longer bonds may be left out.", "In such a compound of V, HSE06's gap may be too wide as well as too narrow, and the levels' depths err with it.", "The remaining notes are on the crystal's structure and ground state.", "A real form can lie above another if it is made at high pressure or temperature. DFT can also misrank two forms, as r²SCAN puts rutile above anatase, and hcp Co above bcc.", "In our tests on thirteen oxides of pentavalent V, the gap in r²SCAN was from 13% narrower than the measured one to 30% wider, and more often wider."], "caution": "Some of these results are doubtful; see the notes after them.", "values": {"host_band_gap_eV": 3.56, "stable_charges": [1, 0], "further_charges_may_be_stable": true, "transition_levels": [{"charges": "+1/0", "above_valence_band_eV": 2.36, "below_conduction_band_eV": 1.2}]}, "structure": {"cell": {"a": 13.548, "b": 5.57, "c": 4.8}, "sites": [["Mg", "4c", 0, 0.1825, 0.25], ["V", "8d", 0.1624, 0.3154, 0.7452], ["O", "8d", 0.0837, 0.1219, 0.6022], ["O", "8d", 0.0986, 0.401, 0.0476], ["O", "8d", 0.2464, 0.3617, 0.4021]], "relaxed_in": "r²SCAN", "starting_structure": "a calculated one from the Materials Project"}, "ground_state": {"method": "r²SCAN", "program": "our DFT code", "energy_above_hull_meV_per_atom": 21, "magnetic_order": "none"}, "notes_on_the_results": {"notes": ["VASP then ran HSE06 on two of the defect's structures and on the perfect cell, with the atoms held. Those are the states that were stable in r²SCAN or might become so, and the hybrid hasn't tested any other charge. The valence-band top is the perfect cell's highest level, moved by r²SCAN's step from its k-point to the true top, and the gap of 3.6 eV is HSE06's by our DFT code.", "As the Fermi level rises through the gap, the defect's charge goes from +1 to 0. (+1/0) lies 2.36 eV above the valence-band top and 1.20 eV below the conduction-band bottom. No negative state was found to be stable in the gap.", "Counting from the valence-band top, the study from r²SCAN's energies, in the same gap, has (+1/0) at 2.64 eV.", "At a charge of +1, it has 5 O at 1.74 to 2.02 Å, where V had 5 O at 1.66 to 2.03 Å. At a charge of 0, with one unpaired electron and 83% of the atoms' spin on one V, it has 5 O at 1.76 to 2.06 Å, where V had 5 O at 1.66 to 2.03 Å.", "At a charge of 0, HSE06 leaves a force of 0.7 eV/Å, net of any in the perfect cell, on an atom, so that state might gain up to some tenths of an eV by relaxing.", "Where Mo has a partly filled d or f shell, its levels are less sure, since its structures and spins are r²SCAN's, and a hybrid too can misplace such a shell. At a charge of −1 the extra electrons spread widely from each of the search's usual starting structures that settled in PBEsol, whose conduction band lies too low. So four distorted starting structures were relaxed again at a k-point where that band lies 0.06 eV higher. None gave a settled structure with those electrons localised in the gap. A DX centre isn't ruled out.", "The remaining notes are on the crystal's structure and ground state.", "The crystal lies 21 meV per atom above another structure of this formula, one built by analogy with a form of NiV₂O₆, in space group C2/c.", "Another structure of this formula, a measured one (COD 1522587) in space group C2/m, lies 8 meV per atom below the crystal."]}, "run_times": {"this_property": ["Our DFT code, r²SCAN single point (36 atoms, 24 k-points): 20 s on 4 vCPUs (AMD EPYC).", "Our DFT code, HSE06 single point with band energies (36 atoms, 24 k-points, bands at 2 k-points): 2.7 min on 16 vCPUs (AMD EPYC).", "Our DFT code, r²SCAN single point with band energies (36 atoms, 64 k-points, bands at 4 k-points): 12 s on 16 vCPUs (AMD EPYC).", "Our DFT code, r²SCAN DFPT Γ-point phonons, permittivity and Born charges with their ground state (36 atoms, 40 k-points, further k-points of its own for the field's response): 2.1 min on 16 vCPUs (AMD EPYC).", "pydefect, finite-size charge corrections, 8 runs: 3 to 4 s each on 4 vCPUs (AMD EPYC), summing to 25 s.", "Its runs, timed or not, include those on the perfect crystal, and the semilocal search for the defect's structures."]}}